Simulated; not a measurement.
{"formula": "Ca2Mg", "space_group": "I4/mmm", "property": "optical response and colour of a metal", "method": {"name": "r²SCAN", "program": "dft", "known_error": "In our tests on 21 metals, its reflectance near 633 nm missed the measured one by 4 percentage points in the median, but by 19 to 28 in copper, TiN and AuAl₂, and in an earlier test by 38 in VN."}, "notes": ["The spectrum is that of independent particles, without local fields or spin–orbit coupling. The free electrons' damping isn't calculated, but taken as 0.1 eV. The transitions between bands are smeared by 0.1 eV, and their lifetimes, which would smooth peaks and dips, are left out.", "A reflectance is a flat surface's at normal incidence, and the colour is that of its mirror reflection in daylight. They and ε are means over polarisations. The film is free-standing and has that mean ε, and the sunlight is AM1.5G. The sphere is far smaller than the wavelength, and a value for a range is a mean over photon energy. The dip is the lowest clear local minimum from 390 to 750 nm, and its place is only rough.", "The lowest plasmon is taken as the first energy at which ε₁ rises through zero with an ε₂ under 2, or under 5 if that zero is sharp. The strongest peak of energy loss can lie far higher."], "values": {"unscreened_plasma_energy_of_free_electrons_eV": 4.95, "polarisation_of_plasmon_and_onset": "along c", "lowest_plasmon_eV": 4.6, "interband_onset_eV": null, "width_of_clear_window_above_plasmon_eV": 0.0, "reflectance_percent": {"450 nm": 53, "550 nm": 67, "633 nm": 78, "650 nm": 79}, "permittivity_at_633_nm": {"ε1": -9.3, "ε2": 4.4}, "dip_in_reflectance": {"wavelength_nm": 420, "reflectance_percent": 50}, "interband_ε2": {"0.5 eV": 38, "0.75 eV": 25, "1 eV": 21, "1.25 eV": 12, "1.5 eV": 7.1, "2 eV": 3.9, "3 eV": 4.1, "5 eV": 2.5}, "plasmonic_quality_−ε1/ε2_at_633_nm": 2.1, "colour_CIELAB": {"L*": 86, "a*": 3, "b*": 13, "C*": 13}, "sunlight_absorbed_by_an_opaque_piece_percent": 26, "daylight_through_a_10_nm_film_percent": 59, "width_of_hyperbolic_range_eV": 0.0, "absorption_of_a_small_sphere_in_water_um2_per_um3": {"400 to 700 nm": 54, "700 to 1350 nm": 4.8}, "mean_interband_ε2_from_800_to_2500_nm": 19}, "structure": {"cell": {"a": 3.96, "c": 13.546}, "sites": [["Ca", "4e", 0, 0, 0.3529], ["Mg", "2a", 0, 0, 0]], "relaxed_in": "r²SCAN", "starting_structure": "a calculated one from the Materials Project"}, "ground_state": {"method": "r²SCAN", "program": "dft", "energy_above_hull_meV_per_atom": null, "magnetic_order": "none"}, "notes_on_the_results": {"notes": ["The free electrons' plasma energy is 4.95 eV (4.9 across c and 5.0 along c). The plasmon is given for light polarised along c, since no other principal axis has a lower one. With the transitions between bands, the lowest plasmon lies at 4.60 eV, where that polarisation's ε₁ rises through zero and ε₂, with the free electrons' part, is 1.8. By axis, the lowest plasmons are: 4.95 eV across c and 4.60 eV along c.", "Up to 8 eV, the mean ε₂ of the transitions between bands has a local peak of 3.6 at 5.3 eV. For light polarised along c, the ε₂ of the transitions between bands is already over 1 at 0.3 eV, the lowest energy that is looked at, so no onset is given. It is over 1 at the plasmon, so no clear window, in which it would stay under 1, opens there.", "Between 0.5 and 5 eV, a small sphere of it in water absorbs with its most prominent peak at 4.08 eV, where its cross-section for each volume is 134 μm² per μm³ and ε is −2.4 + 2.0i for the polarisation that absorbs most. The sphere's plasmon needs ε₁ near −3.5 and a small ε₂.", "From 4.60 eV to 4.93 eV, ε₁ is negative for one polarisation and positive for another, and that is the widest of several such stretches. But to count as hyperbolic it has to be larger in size than ε₂ in both, and no such range is 0.05 eV wide. Within that stretch it comes nearest at 4.76 eV, where ε is −0.54 + 1.8i across c and 0.40 + 2.5i along c.", "The remaining notes are on the crystal's structure and ground state.", "The crystal's relaxation began in space group C2/m with 6 atoms in the primitive cell, and ended within 0.03 Å of the higher symmetry of space group I4/mmm."]}, "run_times": {"this_property": ["r²SCAN single point with independent-particle optics (3 atoms, 576 k-points, 55 bands, k·p interpolation between the k-points): 43 s on 4 vCPUs (Intel Xeon)."]}}